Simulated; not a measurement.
{"formula": "NiCu2Au8", "space_group": "C2/m", "property": "Bader charges", "method": {"name": "r²SCAN, with Bader's analysis of the density", "program": "our DFT code", "known_error": "In our tests on over 100 crystals, our DFT code's and VASP's mean charges of an element differed by 0.01 e in the median, and by about 0.3 e at most, in perchlorates, where our DFT code's match a calculation with all the electrons."}, "notes": ["Sites are numbered by element in the order of the structure's list, and are given only where an element's atoms differ by 0.05 e or more.", "A Bader charge is not an oxidation state: in a salt it's usually smaller, and in an alloy it also counts how the atoms share the space.", "Our own script averages the atoms' charges, and gives any maximum of the density on a bond between two like atoms of a non-metal or metalloid to those atoms.", "Electrons between the atoms, as in an electride, count as an atom's unless the density has a maximum there.", "The values leave out spin–orbit coupling."], "caution": "The crystal's structure or ground state is in some doubt; see the notes after the results.", "values": {"mean_charges_e": {"Ni": 0.39, "Cu": 0.41, "Au": -0.15}, "charges_of_unlike_sites_e": {"Au1": -0.17, "Au2": -0.14, "Au3": -0.18, "Au4": -0.11}, "mean_basin_volumes_Å3": {"Ni": 11.5, "Cu": 11.2, "Au": 17.6}}, "structure": {"cell": {"a": 14.101, "b": 4.087, "c": 6.364, "beta": 107.68}, "sites": [["Ni", "2a", 0, 0, 0], ["Cu", "4i", 0.2756, 0, 0.3614], ["Au", "4i", 0.0991, 0, 0.4536], ["Au", "4i", 0.1785, 0, 0.9191], ["Au", "4i", 0.3567, 0, 0.8019], ["Au", "4i", 0.4558, 0, 0.2652]], "relaxed_in": "r²SCAN", "starting_structure": "a calculated one from the Alexandria database"}, "ground_state": {"method": "r²SCAN", "program": "our DFT code", "energy_above_hull_meV_per_atom": 44, "magnetic_order": "antiferromagnetic", "kind_of_order_is_decided_in_this_method": false}, "notes_on_the_results": {"notes": ["The remaining notes are on the crystal's structure and ground state.", "The magnetic order is undecided, since the lowest states are too close to rank with confidence. Only some starts reach its moments, and DFT often gives such a metal moments that the real one lacks, so this one's may not be real."]}, "run_times": {"this_property": ["Our DFT code, r²SCAN single point with Bader charges (22 atoms, 288 k-points, spin-polarised): 3.1 min on 16 vCPUs (AMD EPYC)."]}}